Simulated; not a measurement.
{"material": "amorphous SiO₂/largely crystalline HfO₂ with an oxide layer of 50% Pm and 50% Zr, at 3.6×10¹⁴ cations/cm²", "family": "thinner and thicker dipole layers between amorphous silica and largely crystalline hafnia", "design": {"dopant": "Pm", "codopant": "Zr", "share": 50, "cations": 4}, "added_cations_1e14_per_cm2": {"Pm": 1.81, "Zr": 1.81}, "method": "Learned potentials made this structure. NEP89 quenched the two films, and PET-MAD relaxed them, and then, with every mass set to 25 u, melted the middle of the stack at 5000 K, held it at 3200 K for 4.5 ps, cooled it to 1400 K in 9 ps and then to 100 K, and relaxed it. r²SCAN in our DFT code at 500 eV (PAW, Γ point, dipole correction) then relaxed it for up to 12 steps, towards 0.12 eV/Å. Atoms tagged 0 stayed where the potentials put them, and those tagged 2 moved as one body. The undoped stacks' and crystalline oxides' values were calculated beforehand in our DFT code, with the same PAW files. A threshold shift is the vacuum step of a blank, which is the same stack with a layer of HfO₂, less this stack's. The learned potential is poor for open 4f shells, so it melted La in place of Pm, and only the DFT relaxation tells the two apart. There Pm is trivalent, with its 4f electrons held in the core, so their levels are left out of the gap. The blank's layer has as many cations as this one. What HSE06 adds to the blank is taken from a blank with eight. No cell was tested for whether bonds still join the silica to the hafnia.", "check_against_measurements": "At this dose the method failed its check. With La, Al and Y, mean shifts from the blank were 0.165 V off, where predicting no shift gives 0.166, though the three came out in the measured order. From the stack with no layer, which wasn't the check's zero, they were 0.05 V off. The measured values were interpolated or scaled from other doses, and the other elements and quantities are unchecked at this one. No measured shift was compared for Pm. No measured shift was compared for Zr.", "limits": "There is no silicon channel, gate metal or fixed charge, and the layer was put at the interface by hand. The potentials have no explicit long-range electrostatics. PET-MAD's energies favour large dipoles more than r²SCAN's do, so it probably exaggerates differences between layers. The slab's free faces can set its gap. The melt's height is fixed by an assumed volume for each oxide, which the added thickness mostly repeats.", "note": "This is one small glass. Its step scatters from glass to glass by 0.6 to 1.2 V, depending on the layer, so only the mean of many is a prediction. A state's shares are as our DFT code divides it among the atoms, and another division would give other shares.", "caution": "Some of these results are doubtful; see the notes after them.", "zero_of_the_shifts": "The blank only adds HfO₂ to HfO₂, which should shift nothing, yet its vacuum step lies 0.21 ± 0.05 V from that of the stack with no layer, for an unknown cause. So the zero of these shifts is unsure by about that much, and those from the blank were mostly more negative than the measured ones.", "threshold_shift_of_all_cells_V": {"mean": -0.258, "standard_error": 0.069, "cells": 127, "mean_from_the_stack_with_no_layer": -0.045}, "r2SCAN": {"vacuum_step_hafnia_less_silica_eV": -2.887, "slab_gap_eV": 3.269, "highest_filled_state_shares": {"Si": 0.05, "O": 0.95, "Hf": 0.0, "Zr": 0.0, "Pm": 0.0}, "lowest_empty_state_shares": {"Si": 0.0, "O": 0.4, "Hf": 0.59, "Zr": 0.01, "Pm": 0.01}, "threshold_shift_V": 1.447, "largest_force_left_eV_per_angstrom": 0.086, "dopants": {"Pm": {"effective_coordination_number": 5.25, "oxygen_bond_angstrom": 2.373, "share_of_its_oxygens_on_Si": 0.27, "share_of_its_oxygens_on_Hf": 0.82}, "Zr": {"effective_coordination_number": 4.55, "oxygen_bond_angstrom": 2.034, "share_of_its_oxygens_on_Si": 0.8, "share_of_its_oxygens_on_Hf": 0.4}}, "Si_O_Si_bridges": 41, "oxygens_on_one_Si": 15, "O_O_bonds": 0}, "structure_from_the_learned_potentials": {"cell_angstrom": [10.5, 10.5, 28.0], "elements": "Si Si Si O O Si O Si O O O O O Si O Si O Si O O O Si O O Si O O O O O Si Si Si O Si Si O Si O O O O Si O Si O O O O O Si Si O O O Si Si O O O Si O O Si O O O O O O O O O O Hf O Hf Hf Hf O O Hf O O O O O O Hf Hf O Hf Hf O O Hf Hf O O Hf Hf Hf O O O Hf O Hf O Hf Hf O O O O O Hf O O Hf O O O O O O O O O O Hf O O O O O Hf O O Hf O O O Hf O O Zr O Pm O O O Pm O Zr", "tags": "01111111100001010101110111110010001100111110011111000000000100001001011121112222112112211221212212122121211122121112112211112121121122212122222111111111111", "positions_angstrom": [[6.223, 4.49, 6.537], [6.149, 4.338, 9.636], [8.454, 2.644, 10.655], [7.044, 3.165, 14.17], [1.42, 9.845, 13.878], [1.217, 5.241, 10.959], [1.018, 4.887, 9.387], [0.56, 0.348, 12.9], [10.239, 5.815, 11.378], [4.187, 0.811, 5.886], [7.568, 8.087, 5.988], [6.368, 3.982, 8.065], [7.666, 4.291, 5.789], [3.409, 7.504, 11.504], [9.73, 7.758, 7.469], [4.772, 2.12, 11.423], [4.166, 2.169, 8.081], [5.465, 6.691, 15.572], [9.373, 4.705, 7.723], [4.858, 5.262, 15.094], [3.547, 2.433, 12.414], [2.147, 3.014, 12.983], [4.89, 8.663, 6.341], [8.419, 5.51, 15.288], [9.342, 7.167, 11.56], [5.96, 5.889, 9.829], [9.121, 7.178, 13.185], [6.632, 9.242, 10.468], [3.679, 10.112, 8.18], [10.27, 10.38, 7.197], [7.274, 10.314, 9.455], [9.988, 9.17, 8.211], [6.169, 7.696, 6.797], [6.127, 0.39, 8.362], [6.335, 7.555, 10.089], [6.408, 2.408, 15.468], [9.416, 6.224, 5.44], [9.2, 7.764, 5.934], [9.782, 3.001, 9.875], [2.451, 3.839, 14.342], [7.821, 7.041, 10.978], [0.87, 0.094, 11.298], [1.083, 9.197, 10.482], [8.571, 9.499, 8.888], [10.389, 3.931, 8.736], [4.928, 7.605, 11.034], [7.868, 1.17, 10.241], [7.498, 3.925, 10.444], [10.284, 8.335, 11.0], [6.471, 7.16, 14.426], [9.216, 4.729, 6.093], [3.746, 9.859, 6.56], [6.428, 7.874, 8.42], [5.076, 3.48, 5.931], [2.205, 9.547, 6.019], [0.645, 10.102, 5.864], [0.906, 2.618, 6.194], [0.977, 9.071, 8.831], [0.717, 1.18, 5.392], [5.06, 3.443, 10.493], [3.995, 2.358, 6.46], [5.842, 6.102, 6.499], [2.51, 2.918, 6.068], [4.596, 0.791, 8.843], [4.333, 0.929, 10.407], [0.59, 2.769, 7.814], [10.373, 3.712, 5.517], [1.457, 3.945, 11.867], [10.183, 8.895, 5.168], [2.52, 6.182, 11.124], [6.024, 1.527, 12.257], [2.551, 8.713, 10.865], [9.712, 4.652, 21.009], [6.308, 6.227, 16.973], [8.082, 4.95, 17.253], [0.99, 7.582, 15.321], [0.963, 0.517, 21.302], [6.212, 8.426, 22.399], [2.708, 3.179, 22.402], [6.212, 9.9, 21.01], [2.663, 5.566, 17.114], [9.589, 2.239, 18.712], [6.211, 1.927, 20.817], [9.692, 3.694, 17.17], [4.121, 0.65, 19.074], [4.46, 1.882, 22.774], [0.961, 1.888, 22.774], [4.538, 5.96, 19.21], [6.223, 2.385, 18.685], [9.711, 3.181, 22.402], [2.713, 9.902, 21.016], [9.953, 7.49, 18.775], [6.208, 3.178, 22.401], [8.928, 9.035, 15.787], [0.962, 7.136, 22.775], [9.714, 8.43, 22.403], [4.592, 9.916, 17.513], [2.712, 1.93, 20.816], [7.972, 6.315, 19.008], [4.461, 0.516, 21.301], [4.459, 5.764, 21.295], [7.89, 10.31, 17.122], [6.214, 7.176, 20.812], [4.242, 8.409, 18.767], [7.957, 1.883, 22.773], [9.504, 7.287, 15.151], [9.475, 1.097, 17.053], [2.635, 2.172, 18.765], [7.962, 7.133, 22.768], [0.961, 5.769, 21.299], [6.056, 7.246, 18.722], [0.957, 4.33, 22.828], [0.916, 3.37, 19.152], [6.045, 0.872, 17.358], [7.907, 3.539, 18.964], [4.46, 4.324, 22.823], [0.908, 4.61, 17.6], [7.231, 0.963, 15.232], [9.717, 1.932, 20.818], [2.712, 8.428, 22.401], [6.829, 3.307, 16.778], [4.319, 7.791, 15.979], [1.284, 8.304, 18.262], [7.924, 0.906, 19.12], [7.96, 4.325, 22.824], [9.886, 6.282, 17.153], [9.714, 9.902, 21.015], [6.44, 8.894, 17.608], [1.014, 5.957, 19.206], [6.21, 4.649, 21.009], [2.801, 6.969, 18.633], [9.47, 0.225, 13.198], [4.463, 7.131, 22.768], [2.71, 7.179, 20.815], [9.722, 7.182, 20.816], [4.395, 3.177, 18.313], [7.96, 5.764, 21.297], [9.151, 9.147, 18.297], [2.708, 4.652, 21.013], [7.961, 0.514, 21.302], [4.464, 9.572, 22.826], [7.96, 9.574, 22.827], [0.964, 9.578, 22.832], [3.618, 3.894, 15.905], [4.797, 2.37, 15.437], [8.761, 2.708, 12.236], [2.647, 8.476, 14.73], [1.011, 0.811, 18.982], [0.674, 10.098, 16.848], [1.1, 1.826, 13.3], [2.056, 2.952, 16.944], [3.018, 10.002, 16.279], [7.218, 5.377, 13.263], [3.372, 7.659, 13.127], [7.762, 1.333, 13.219]]}, "structure_after_r2SCAN": {"cell_angstrom": [10.5, 10.5, 28.0], "elements": "Si Si Si O O Si O Si O O O O O Si O Si O Si O O O Si O O Si O O O O O Si Si Si O Si Si O Si O O O O Si O Si O O O O O Si Si O O O Si Si O O O Si O O Si O O O O O O O O O O Hf O Hf Hf Hf O O Hf O O O O O O Hf Hf O Hf Hf O O Hf Hf O O Hf Hf Hf O O O Hf O Hf O Hf Hf O O O O O Hf O O Hf O O O O O O O O O O Hf O O O O O Hf O O Hf O O O Hf O O Zr O Pm O O O Pm O Zr", "tags": "01111111100001010101110111110010001100111110011111000000000100001001011121112222112112211221212212122121211122121112112211112121121122212122222111111111111", "positions_angstrom": [[6.223, 4.49, 6.537], [6.103, 4.364, 9.621], [8.427, 2.68, 10.645], [6.842, 3.19, 14.054], [1.369, 9.915, 13.634], [1.218, 5.332, 10.832], [1.062, 4.88, 9.293], [0.452, 0.433, 12.732], [10.208, 5.869, 11.185], [4.187, 0.811, 5.886], [7.568, 8.087, 5.988], [6.368, 3.982, 8.065], [7.666, 4.291, 5.789], [3.356, 7.597, 11.45], [9.73, 7.758, 7.469], [4.669, 2.144, 11.389], [4.166, 2.169, 8.081], [5.241, 6.672, 15.317], [9.373, 4.705, 7.723], [4.341, 5.352, 15.213], [3.451, 2.488, 12.38], [2.035, 3.077, 12.902], [4.89, 8.663, 6.341], [8.265, 5.402, 15.132], [9.322, 7.199, 11.477], [5.909, 5.904, 9.873], [9.091, 7.054, 13.102], [6.633, 9.269, 10.475], [3.679, 10.112, 8.18], [10.27, 10.38, 7.197], [7.278, 10.322, 9.45], [9.988, 9.17, 8.211], [6.169, 7.696, 6.797], [6.127, 0.39, 8.362], [6.3, 7.588, 10.078], [6.143, 2.393, 15.284], [9.416, 6.224, 5.44], [9.2, 7.764, 5.934], [9.776, 3.049, 9.912], [2.208, 3.817, 14.322], [7.802, 7.074, 10.918], [0.74, 0.224, 11.128], [1.055, 9.275, 10.46], [8.571, 9.499, 8.888], [10.389, 3.931, 8.736], [4.869, 7.696, 10.978], [7.854, 1.193, 10.261], [7.458, 3.961, 10.446], [10.282, 8.411, 11.061], [6.199, 6.785, 14.055], [9.216, 4.729, 6.093], [3.746, 9.859, 6.56], [6.428, 7.874, 8.42], [5.076, 3.48, 5.931], [2.205, 9.547, 6.019], [0.645, 10.102, 5.864], [0.906, 2.618, 6.194], [0.977, 9.071, 8.831], [0.717, 1.18, 5.392], [5.021, 3.461, 10.478], [3.995, 2.358, 6.46], [5.842, 6.102, 6.499], [2.51, 2.918, 6.068], [4.596, 0.791, 8.843], [4.255, 0.943, 10.388], [0.59, 2.769, 7.814], [10.373, 3.712, 5.517], [1.463, 4.101, 11.814], [10.183, 8.895, 5.168], [2.471, 6.329, 10.931], [5.915, 1.523, 12.213], [2.524, 8.879, 10.924], [9.368, 4.478, 20.886], [6.128, 6.258, 16.734], [7.781, 4.848, 17.044], [0.745, 7.797, 15.315], [0.619, 0.343, 21.179], [5.868, 8.252, 22.276], [2.364, 3.005, 22.278], [5.868, 9.725, 20.887], [2.274, 5.475, 17.031], [9.233, 2.097, 18.595], [5.868, 1.753, 20.693], [9.356, 3.559, 17.063], [3.859, 0.483, 18.971], [4.116, 1.708, 22.651], [0.618, 1.713, 22.651], [4.209, 5.789, 19.083], [5.896, 2.206, 18.543], [9.368, 3.007, 22.278], [2.369, 9.728, 20.892], [9.617, 7.32, 18.669], [5.865, 3.004, 22.278], [8.534, 8.889, 15.625], [0.618, 6.961, 22.652], [9.371, 8.256, 22.28], [4.325, 9.755, 17.359], [2.368, 1.756, 20.693], [7.651, 6.129, 18.873], [4.118, 0.342, 21.178], [4.116, 5.59, 21.172], [7.603, 10.176, 16.972], [5.871, 7.002, 20.689], [3.903, 8.201, 18.527], [7.614, 1.709, 22.649], [9.316, 7.21, 15.069], [9.198, 0.939, 16.955], [2.301, 1.962, 18.628], [7.619, 6.959, 22.645], [0.617, 5.595, 21.175], [5.74, 7.072, 18.571], [0.614, 4.156, 22.705], [0.589, 3.171, 19.046], [5.745, 0.734, 17.165], [7.569, 3.354, 18.845], [4.116, 4.15, 22.699], [0.583, 4.426, 17.496], [7.008, 0.964, 15.094], [9.374, 1.758, 20.695], [2.369, 8.254, 22.278], [6.497, 3.243, 16.651], [4.341, 8.021, 15.69], [0.946, 8.149, 18.266], [7.588, 0.735, 18.996], [7.616, 4.151, 22.701], [9.624, 6.175, 17.013], [9.37, 9.728, 20.891], [6.199, 8.813, 17.695], [0.643, 5.766, 19.107], [5.867, 4.475, 20.886], [2.444, 6.802, 18.552], [9.378, 0.248, 13.095], [4.119, 6.957, 22.645], [2.367, 7.005, 20.691], [9.379, 7.007, 20.692], [4.06, 3.006, 18.167], [7.617, 5.59, 21.174], [8.908, 8.998, 18.124], [2.365, 4.478, 20.89], [7.618, 0.34, 21.178], [4.12, 9.398, 22.703], [7.617, 9.4, 22.704], [0.62, 9.404, 22.708], [3.357, 3.807, 15.888], [4.54, 2.337, 15.244], [8.649, 2.786, 12.248], [2.453, 8.573, 14.593], [0.717, 0.6, 18.884], [0.359, 9.872, 16.877], [0.939, 1.918, 13.119], [1.746, 2.818, 16.851], [2.642, 9.956, 16.286], [7.356, 5.204, 13.009], [3.219, 7.617, 13.077], [7.649, 1.315, 13.135]]}, "notes_on_the_results": {"known_limit": "Where our DFT code holds a lanthanide's 4f shell in the core, it uses pslibrary's PAW files with an added f projector. That projector was set by agreement with VASP, so a repeat in VASP isn't wholly independent. "}, "run_times": ["melt and quench of 2 cells with the learned potential PET-MAD, 64 runs (155 atoms): 2,363 to 4,359 s each on 4 vCPUs (AMD EPYC, Intel Xeon).", "r²SCAN relaxation in our DFT code, 127 runs (155 atoms): 109 to 729 s each on 16 vCPUs (AMD EPYC, Intel Xeon).", "HSE06 single point in our DFT code, 4 runs (155 atoms): 402 to 594 s each on 16 vCPUs (AMD EPYC)."]}